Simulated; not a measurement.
{"formula": "HfNbMo", "space_group": "Imma", "property": "plasma frequency and Fermi velocity", "method": {"name": "r²SCAN", "program": "The DFT code and BoltzTraP2 26.3.1", "known_error": "In our tests on 28 metals, its plasma frequencies missed the measured ones by 13% in the median and were mostly too high, most of all in the magnets Fe and FeSn, at 1.7 and 2.6 times the measured."}, "notes": ["BoltzTraP2 interpolated the bands from 280 irreducible k-points. The sums over the Fermi surface are at 300 K, without spin–orbit coupling. The plasma frequency is Drude's, unscreened. All electrons are taken to have one mean free path λ, which isn't calculated. Correlations that make electrons heavier are left out."], "structure": {"cell": {"a": 5.348, "b": 5.528, "c": 7.633}, "sites": [["Hf", "4e", 0, 0.25, 0.6238], ["Nb", "4a", 0, 0, 0], ["Mo", "4c", 0.25, 0.25, 0.25]], "relaxed_in": "r²SCAN", "starting_structure": "a calculated one from the Alexandria database"}, "values": {"plasma_frequency_eV": 4.59, "rms_fermi_velocity_1e5_m_per_s": 3.92, "resistivity_times_mean_free_path_1e-16_ohm_m2": 10.5, "lowest_plasma_frequency_eV": 4.32, "highest_plasma_frequency_eV": 5.06, "resistivity_times_mean_free_path_along_best_axis_1e-16_ohm_m2": 9.08, "resistivity_times_mean_free_path_along_worst_axis_1e-16_ohm_m2": 11.8}, "ground_state": {"method": "r²SCAN", "program": "dft", "energy_above_hull_meV_per_atom": 5, "magnetic_order": "none"}, "notes_on_the_results": {"notes": ["The plasma frequency is 5.06 eV along a, 4.34 along c and 4.32 along b, with a root mean square of 4.59. On their own k-mesh, these sums have 0.99 states per eV and atom at the Fermi level.", "The resistivity times λ is 9.08 × 10⁻¹⁶ Ω m² along a, 11.1 along c and 11.8 along b, with a harmonic mean of 10.5."]}, "run_times": {"this_property": ["r²SCAN single point with band energies (6 atoms, 400 k-points, bands at 125 k-points): 16 s on 4 vCPUs (AMD EPYC).", "r²SCAN single point with band energies, 2 runs (6 atoms, 400 k-points): 5 s (bands at 280 k-points) and 12 s (bands at 320 k-points) on 16 vCPUs (AMD EPYC).", "BoltzTraP2, band interpolation and Boltzmann transport, 2 runs (6 atoms, 8 bands): 8 s (125 irreducible k-points) and 9 s (280 irreducible k-points) on 4 vCPUs (Intel Xeon).", "Together these used 6.7 vCPU-minutes."]}}